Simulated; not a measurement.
{"formula": "TiWO4", "space_group": "P2/m", "property": "Bader charges", "method": {"name": "r²SCAN+U (U = 1.4 eV on Ti and 3 eV on W), with Bader's analysis of the density", "program": "our DFT code", "known_error": "In our tests on over 100 crystals, our DFT code's and VASP's mean charges of an element differed by 0.01 e in the median, and by about 0.3 e at most, in perchlorates, where our DFT code's match a calculation with all the electrons."}, "notes": ["A Bader charge is not an oxidation state: in a salt it's usually smaller, and in an alloy it also counts how the atoms share the space.", "Our own script averages the atoms' charges, and gives any maximum of the density on a bond between two like atoms of a non-metal or metalloid to those atoms.", "The values leave out spin–orbit coupling.", "The remaining notes are on the crystal's structure and ground state.", "The gap in r²SCAN+U may be too narrow, but a U on Mo or W can also open a gap in a crystal that is really a metal.", "The magnetic orders were compared without spin–orbit coupling, which is strong on W, and can change which is lowest.", "r²SCAN+U can choose the wrong magnetic order, or give one to a crystal that really has none."], "caution": "The crystal's structure or ground state is in some doubt; see the notes after the results.", "structure": {"cell": {"a": 4.703, "b": 2.992, "c": 14.124, "beta": 90.36}, "sites": [["Ti", "1a", 0, 0, 0], ["Ti", "2n", 0.4983, 0.5, 0.1593], ["W", "1h", 0.5, 0.5, 0.5], ["W", "2m", -0.0026, 0, 0.3257], ["O", "2m", 0.2824, 0, 0.4298], ["O", "2m", 0.304, 0, 0.7746], ["O", "2m", 0.315, 0, 0.0956], ["O", "2n", 0.1849, 0.5, 0.9354], ["O", "2n", 0.2157, 0.5, 0.6033], ["O", "2n", 0.212, 0.5, 0.2569]], "relaxed_in": "r²SCAN+U (U = 1.4 eV on Ti and 3 eV on W)", "starting_structure": "a calculated one from the Materials Project"}, "values": {"mean_charges_e": {"Ti": 2.41, "W": 2.54, "O": -1.24}, "mean_basin_volumes_Å3": {"Ti": 6.9, "W": 10.8, "O": 12.2}}, "ground_state": {"method": "r²SCAN+U", "program": "our DFT code", "energy_above_hull_meV_per_atom": 13, "magnetic_order": "antiferromagnetic"}, "notes_on_the_results": {"notes": ["The remaining notes are on the crystal's structure and ground state.", "One compound that might be among its lowest competing phases, W₈O₂₁ (from the Materials Project, space group Pbam, with 116 atoms in its primitive cell), went uncalculated, so the energy above the hull may be too low.", "In its magnetic order, a distortion shifts atoms by up to 0.01 Å, which is averaged out in the structure that is given.", "A U works against bonds between atoms of Mo or W, and favours moments in their place: in our tests with r²SCAN, it removed the pairs of MoO₂'s measured structure, and took the real La₂Mo₂O₇ from 9 to 67 meV per atom above the hull. Here such atoms have moments and lie near enough to bond, so those moments, the structure and any gap may be false, and the crystal may seem more stable than it is."]}, "run_times": {"this_property": ["Our DFT code, r²SCAN+U single point with Bader charges (36 atoms, 96 k-points, spin-polarised): 3.7 min on 16 vCPUs (AMD EPYC)."]}}